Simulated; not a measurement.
{"formula": "FrAmO2", "space_group": "P6_3/mmc", "property": "magnetic ground state among collinear orders", "method": {"name": "r²SCAN", "program": "dft", "known_error": "On compounds of Ce, Yb and the actinides in our tests, it told rightly whether a magnet has a net moment or is an antiferromagnet in 29 of 41, and gave moments to 30 of 43 that have no magnetic order."}, "notes": ["The moments are spins alone, and a site's is that within a sphere whose radius is about 0.4 of its atom's shortest bond.", "The values with spin–orbit coupling rest on a further run, with no atom moved and the spins started along c. All the others leave it out.", "The polarisation is averaged over about 0.1 eV.", "Nearly all the compounds of Am and Fr from which the hull is built are copies of like elements' compounds, so a missing competing phase is likelier than usual.", "A partly filled 5f shell has several states in r²SCAN, and a calculation can end in one that is up to 0.1 eV per atom above the lowest, with another gap and another ranking of the magnetic orders. In our tests, r²SCAN's volumes for metals with moments on americium ran from 4 to 15% too large. In our tests against measurement, r²SCAN bound trivalent americium too weakly, by about 0.8 eV for each Am atom, and tetravalent by 0.4. So it can make americium divalent where it really isn't.", "The moments on americium are the spins alone, without the orbital moment. In trivalent americium, the usual kind, the orbital moment cancels the spin, so americium may really have no moment.", "Without a U, r²SCAN can turn an insulating oxide or halide with moments into a metal.", "r²SCAN can give a metal moments that are too large, or that the real one lacks, and can choose the wrong order."], "caution": "Some of these results are doubtful; see the notes after them.", "structure": {"cell": {"a": 3.706, "c": 13.814}, "sites": [["Fr", "2c", "1/3", "2/3", 0.25], ["Am", "2a", 0, 0, 0], ["O", "4f", "1/3", "2/3", 0.5802]], "relaxed_in": "r²SCAN", "starting_structure": "a guess, made by putting other elements into another crystal's structure, with its cell estimated from like compounds, by learned potentials and a fit to DFT's volumes"}, "values": {"magnetic_order": "ferromagnetic", "kind_of_order_is_decided_in_this_method": false, "net_moment_μB_per_formula_unit": 6.0, "magnetisation_T": 0.85, "site_moments_μB": {"Am": 5.5, "O": -0.06}, "spin_polarisation_at_fermi_level_percent": 100, "whole_band_gap_of_the_insulating_spin_eV": 3.74, "with_spin_orbit": {"sizes_of_spin_moments_μB": {"Am": 5.3}, "net_spin_moment_μB_per_formula_unit": 5.83}, "without_it_on_the_same_k_points": {"sizes_of_spin_moments_μB": {"Am": 5.5}, "net_spin_moment_μB_per_formula_unit": 6.0}, "list_of_orders": [{"order": "parallel spins", "energy_meV_per_magnetic_atom": 0}, {"order": "spins opposed in none of the Am–Am pairs at 3.71 Å, none at 6.42 Å and half at 6.91 Å", "energy_meV_per_magnetic_atom": 0.1}, {"order": "spins opposed in none of the Am–Am pairs at 3.71 Å, none at 6.42 Å and all at 6.91 Å", "energy_meV_per_magnetic_atom": 0.2}, {"order": "spins opposed in 2/3 of the Am–Am pairs at 3.71 Å, 1/3 at 6.42 Å and none at 6.91 Å", "energy_meV_per_magnetic_atom": 10.3}]}, "ground_state": {"method": "r²SCAN", "program": "dft", "energy_above_hull_meV_per_atom": 0}, "notes_on_the_results": {"notes": ["By their coarse meshes of k-points, the list's energies can be several meV off.", "The magnetic order is undecided, since the lowest states are too close to rank with confidence. One of them has opposed spins and no net moment, and the values are for another.", "This is the lowest state found from eight collinear starts. The list's distances and energies, per Am, are from rougher runs with fewer k-points, on the structure relaxed from parallel spins. With the full k-points, and relaxed only where that promised a gain, the best other state of short period (spins opposed in none of the pairs at 3.71 Å, none at 6.42 Å and all at 6.91 Å) lies 0.3 meV per Am higher. An order that turns over less often, as with two layers up and two down, or unevenly, as with one spin in four, lies closer to parallel spins, at +0.2 meV per Am with the full k-points, but isn't counted as the best other state. The list leaves out further states, from +10.4 up.", "It is a half-metal, with its gap in the minority spin. DFT can miss strong correlation in the 5f bands of americium, so the real states at the Fermi level may be quite different.", "Spin–orbit coupling takes the ground state's density of states at the Fermi level from 0.10 to 0.28 per eV per atom."]}}